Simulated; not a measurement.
{"formula": "NbS2", "space_group": "R-3m", "property": "magnetic ground state among collinear orders", "method": {"name": "r²SCAN+rVV10", "program": "dft", "known_error": "On metals with no moment on V to Ni or in an f shell in our tests, it told rightly whether a magnet has a net moment or is an antiferromagnet in 4 of 7, gave moments to 7 of 18 that have no magnetic order, and made weak magnets' moments several times too large."}, "caution": "Some of these results are doubtful; see the notes after them.", "structure": {"cell": {"a": 3.373, "c": 18.238}, "sites": [["Nb", "3a", 0, 0, 0], ["S", "6c", 0, 0, 0.2495]], "relaxed_in": "r²SCAN+rVV10", "starting_structure": "a calculated one from the Materials Project"}, "values": {"magnetic_order": "none", "kind_of_order_is_decided_in_this_method": true, "net_moment_μB_per_formula_unit": 0.0}, "ground_state": {"method": "r²SCAN+rVV10", "program": "dft", "energy_above_hull_meV_per_atom": 50}, "notes_on_the_results": {"notes": ["The crystal lies 50 meV per atom above another structure of this formula, one from the Materials Project in space group P6_3/mmc.", "No lower state came from starting with parallel or opposed spins."]}}